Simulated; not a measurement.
{"formula": "CsAuBr4", "space_group": "P2_1/c", "property": "orbital make-up of the electronic states", "method": {"name": "r²SCAN+rVV10, with Löwdin's projections of the states", "program": "our DFT code", "known_error": "In our tests on 61 crystals, our DFT code and VASP agreed within 0.05 eV on a centre and 1 point on a share nine times in ten, but another choice of orbitals often changes a share by 10 to 60% of itself, and typically moves a centre by 0.1 eV, or by 0.3 for an early metal's d and 0.7 for a metal's p."}, "notes": ["Our DFT code projects the states on free atoms' orbitals, made orthogonal by Löwdin's method, and our own script averages over energy, so counts and shares are approximate.", "A shell's centre is the mean energy of the middle 80% of its filled states, over all its element's atoms, and its marks are the means around their 10% and 90% points. Its count includes its share of the bonds, so a formally empty shell has one too.", "Energies are from the valence-band top, and states are counted down to −12 eV, or −17 for Cs 5p and Br 4p. A shell may have gaps between its marks, so its centre is a mean and needn't be a level. Weight in a distant band can pull a mark far out, and the centre too.", "The shares of the highest filled and the lowest empty state are means over any states that are degenerate with them. Those within 0.3 eV can differ, since a flatter band nearby can outweigh that state.", "The rest of the states lies in shells that aren't named, such as most elements' outer s, or in no orbital, as between the atoms. Most metals' empty p shells aren't projected on, so their neighbours' counts and shares take in part of that weight.", "The empty d shell of Cs isn't projected on, so the other atoms' shares take in part of that weight.", "These states are calculated without spin–orbit coupling, which would split Au 5d, Br 4p and Cs 5p.", "The remaining notes are on the crystal's structure and ground state.", "In our tests on compounds of Rh, Ir, Pd, Pt or Au with oxygen or a halogen, the gap in r²SCAN+rVV10 was typically 30 to 50% narrower than HSE06's, which may itself be too wide.", "With spin–orbit coupling a gap in r²SCAN+rVV10 is usually too narrow, so it needn't be nearer the real one than the gap without."], "values": {"filled_shells": {"Cs 5p": {"electrons_per_atom": 6.0, "centre_eV": -6.31, "lower_mark_eV": -6.4, "upper_mark_eV": -6.0}, "Au 5d": {"electrons_per_atom": 9.2, "centre_eV": -3.66, "lower_mark_eV": -5.1, "upper_mark_eV": -1.3}, "Br 4p": {"electrons_per_atom": 5.4, "centre_eV": -1.31, "lower_mark_eV": -4.0, "upper_mark_eV": -0.2}}, "shares_within_0.3_eV_of_the_valence_band_top_percent": {"Br 4p": 93, "Au 5d": 6, "the rest": 1}, "shares_within_0.3_eV_of_the_conduction_band_bottom_percent": {"Br 4p": 70, "Au 5d": 27, "the rest": 3}, "shares_of_the_highest_filled_state_percent": {"Br 4p": 93, "Au 5d": 6, "the rest": 1}, "shares_of_the_lowest_empty_state_percent": {"Br 4p": 69, "Au 5d": 27, "the rest": 3}}, "structure": {"cell": {"a": 7.575, "b": 6.319, "c": 10.447, "beta": 122.62}, "sites": [["Cs", "2a", 0, 0, 0], ["Au", "2d", 0.5, 0, 0.5], ["Br", "4e", 0.1218, 0.009, 0.3876], ["Br", "4e", 0.4528, 0.707, 0.3292]], "relaxed_in": "r²SCAN+rVV10", "starting_structure": "a calculated one from the Open Quantum Materials Database"}, "ground_state": {"method": "r²SCAN+rVV10", "program": "our DFT code", "energy_above_hull_meV_per_atom": 0, "magnetic_order": "none"}, "notes_on_the_results": {"notes": ["The highest energy at which Cs 5p holds most of the states is −6.19 eV, and the next band begins 0.90 eV above that."]}, "run_times": {"this_property": ["Our DFT code, r²SCAN+rVV10 single point with density of states (12 atoms, 48 k-points, 504-point k-mesh for the density of states): 51 s on 16 vCPUs (Intel Xeon)."]}}